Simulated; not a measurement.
{"formula": "LaGaO3", "space_group": "R-3c", "property": "Seebeck coefficient against doping and temperature", "of": {"carriers": "electrons"}, "method": {"name": "Boltzmann equation at a constant relaxation time, on r²SCAN's bands with spin–orbit coupling", "program": "The DFT code and BoltzTraP2 26.3.1", "known_error": "In our only tests with gaps over 1 eV in r²SCAN, on three oxides and TiCoSb, whose gaps reach 2.2 eV, it fell short of all 14 measured coefficients, typically by a third."}, "notes": ["BoltzTraP2 interpolated the bands from 324 k-points that symmetry leaves distinct, and misses further points near the edges by about 3 meV.", "Each mass is that of one parabolic band with as many electrons and the same conductivity or Seebeck coefficient.", "The values without an axis are for grains of all orientations side by side.", "While one sign of carrier conducts, the coefficient depends on how the relaxation time changes with energy, and not on its length. The second set of values has scattering in proportion to the density of states, which in doped crystals missed measurements by more, nearly always falling short, and sometimes had the wrong sign.", "The highest power factor is sought among the dopings of 10¹⁷ to 10²¹ per cm³ that give the coefficient the carriers' own sign, and leave the Fermi level within 0.5 eV of the gap.", "Doping only moves the Fermi level in the static crystal's bands, which is crude at 10²¹ per cm³. Phonon drag and polarons are left out, and whether the crystal can be so doped or so heated isn't calculated.", "The remaining notes are on the crystal's structure and ground state.", "The gap in r²SCAN is typically 20 to 30% too narrow, by our tests."], "caution": "Some of these results are doubtful; see the notes after them.", "structure": {"cell": {"a": 5.531, "c": 13.351}, "sites": [["La", "6a", 0, 0, 0.25], ["Ga", "6b", 0, 0, 0], ["O", "18e", 0.4389, 0, 0.25]], "relaxed_in": "r²SCAN", "starting_structure": "a calculated one from the Materials Project"}, "values": {"net_doping_per_cm3": [1e+18, 1e+19, 1e+20, 1e+21], "seebeck_coefficient_microvolt_per_K": {"300 K": [-402, -211, -68, null], "600 K": [-492, -296, -123, -41], "900 K": [-551, -354, -172, -67]}, "seebeck_coefficient_with_scattering_by_density_of_states_microvolt_per_K": {"300 K": [-354, -169, -45, null], "600 K": [-444, -250, -86, 71], "900 K": [-498, -302, -122, 24]}, "seebeck_coefficient_by_axis_microvolt_per_K": {"a": {"300 K": [-403, -212, -69, null], "600 K": [-493, -298, -125, -42], "900 K": [-553, -357, -175, -68]}, "c": {"300 K": [-401, -210, -68, null], "600 K": [-490, -295, -120, -40], "900 K": [-547, -351, -168, -64]}}, "conductivity_over_relaxation_time_1e18_per_ohm_m_s": {"300 K": [0.057, 0.57, 5.5, null], "600 K": [0.056, 0.56, 5.4, 25], "900 K": [0.05, 0.49, 4.5, 20]}, "conductivity_over_relaxation_time_by_axis_1e18_per_ohm_m_s": {"a": {"300 K": [0.049, 0.49, 4.8, null], "600 K": [0.048, 0.48, 4.7, 23], "900 K": [0.043, 0.43, 4.0, 18]}, "c": {"300 K": [0.074, 0.73, 7.0, null], "600 K": [0.071, 0.71, 6.7, 29], "900 K": [0.062, 0.62, 5.6, 23]}}, "fermi_level_above_the_conduction_band_bottom_eV": {"300 K": [-0.06, 0.01, 0.15, null], "600 K": [-0.17, -0.04, 0.14, 0.46], "900 K": [-0.31, -0.12, 0.09, 0.38]}, "conductivity_mass_in_electron_masses": {"300 K": [0.49, 0.49, 0.51, null], "600 K": [0.5, 0.51, 0.53, 1.1], "900 K": [0.57, 0.57, 0.62, 1.4]}, "seebeck_mass_in_electron_masses": {"300 K": [0.49, 0.49, 0.5, null], "600 K": [0.49, 0.5, 0.5, 0.69], "900 K": [0.52, 0.52, 0.54, 0.76]}, "highest_power_factor_over_relaxation_time_1e10_W_per_m_K2_s": {"300 K": 2.9, "600 K": 8.1, "900 K": 14}, "doping_at_that_power_factor_per_cm3": {"300 K": 3e+19, "600 K": 8e+19, "900 K": 1e+20}, "seebeck_coefficient_at_that_power_factor_microvolt_per_K": {"300 K": -131, "600 K": -135, "900 K": -149}, "gap_of_these_bands_eV": 4.44}, "ground_state": {"method": "r²SCAN", "program": "dft", "energy_above_hull_meV_per_atom": 0, "magnetic_order": "none"}, "notes_on_the_results": {"notes": ["The bands have a gap of 4.44 eV, against a gap of 4.44 eV without spin–orbit coupling. r²SCAN puts empty f bands too low and filled ones too high, so these results would be unreliable if the narrow f bands of La lay near a band edge, which this calculation doesn't tell.", "Within 0.3 eV of their bottom, the conduction bands have minima at Γ (one valley).", "A null Seebeck coefficient at one doping is where the Fermi level would lie over 0.5 eV beyond the gap, which wasn't calculated."]}, "run_times": {"this_property": ["r²SCAN+SOC single point with band energies, 3 runs (10 atoms, 80 k-points): from 19 s (bands at 44 k-points) to 65 s (bands at 217 k-points) on 16 vCPUs, summing to 2.2 min.", "BoltzTraP2, band interpolation and Boltzmann transport (10 atoms, 18 bands, 324 irreducible k-points): 23 s on 4 vCPUs (Intel Xeon).", "BoltzTraP2, band interpolation and search for valleys (10 atoms, 18 bands, 324 irreducible k-points): 6 s on 4 vCPUs (Intel Xeon).", "Together these used 37 vCPU-minutes."]}}